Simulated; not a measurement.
{"formula": "C11H13N2O2PS", "space_group": "P-1", "property": "Bader charges", "method": {"name": "r²SCAN+rVV10, with Bader's analysis of the density", "program": "our DFT code", "known_error": "In our tests on over 100 crystals, our DFT code's and VASP's mean charges of an element differed by 0.01 e in the median, and by about 0.3 e at most, in perchlorates, where our DFT code's match a calculation with all the electrons."}, "notes": ["Sites are numbered by element in the order of the structure's list, and are given only where an element's atoms differ by 0.05 e or more.", "A Bader charge is not an oxidation state: in a salt it's usually smaller, and in an alloy it also counts how the atoms share the space.", "Our own script averages the atoms' charges, and gives any maximum of the density on a bond between two like atoms of a non-metal or metalloid to those atoms.", "The remaining notes are on the crystal's structure and ground state.", "In a crystal of molecules, the gap in r²SCAN+rVV10 was typically 35 to 45% narrower than by G₀W₀ in our tests."], "values": {"mean_charges_e": {"C": 0.25, "H": 0.06, "P": 3.26, "O": -1.28, "N": -1.6, "S": -1.05}, "charges_of_unlike_sites_e": {"C1": -0.03, "C2": 0.43, "C3": 0.32, "C4": 0.34, "C5": 1.45, "C6": -0.04, "C7": -0.04, "C8": 0.4, "C9": -0.01, "C10": -0.03, "C11": -0.02, "H1": 0.05, "H2": 0.08, "H3": 0.06, "H4": 0.05, "H5": 0.06, "H6": 0.08, "H7": 0.02, "H8": 0.09, "H9": 0.04, "H10": 0.01, "H11": 0.08, "H12": 0.11, "H13": 0.06, "O1": -1.34, "O2": -1.22}, "mean_basin_volumes_Å3": {"C": 9.5, "H": 6.3, "P": 4.9, "O": 15.6, "N": 11.8, "S": 37.3}}, "structure": {"cell": {"a": 6.813, "b": 9.796, "c": 10.185, "alpha": 61.21, "beta": 77.49, "gamma": 83.14}, "sites": [["C", "2i", 0.1048, 0.254, 0.059], ["C", "2i", 0.1094, 0.1044, 0.1824], ["C", "2i", 0.1123, 0.657, 0.601], ["C", "2i", 0.2045, 1.0008, 0.8309], ["C", "2i", 0.2073, 0.9304, 0.4411], ["C", "2i", 0.2241, 0.0751, 0.2935], ["C", "2i", 0.2198, 0.3702, 0.0436], ["C", "2i", 0.3102, 0.1417, 0.693], ["C", "2i", 0.3154, 0.5745, 0.6167], ["C", "2i", 0.343, 0.1933, 0.2726], ["C", "2i", 0.3429, 0.3396, 0.1482], ["H", "2i", 0.0003, 0.5828, 0.6061], ["H", "2i", 0.0118, 0.2774, 0.976], ["H", "2i", 0.0576, 0.6888, 0.6915], ["H", "2i", 0.2045, 1.0021, 0.9376], ["H", "2i", 0.2137, 0.4862, 0.9485], ["H", "2i", 0.2735, 0.8921, 0.8371], ["H", "2i", 0.3022, 0.4652, 0.7228], ["H", "2i", 0.3614, 0.1178, 0.597], ["H", "2i", 0.3681, 0.5464, 0.5236], ["H", "2i", 0.4264, 0.646, 0.6166], ["H", "2i", 0.4313, 0.184, 0.7177], ["H", "2i", 0.4339, 0.167, 0.3573], ["H", "2i", 0.4328, 0.431, 0.1348], ["P", "2i", 0.0615, 0.7981, 0.3051], ["O", "2i", 0.1584, 0.2674, 0.6519], ["O", "2i", 0.2675, 0.9225, 0.5499], ["N", "2i", 0.001, 0.9843, 0.1987], ["N", "2i", 0.1177, 0.8032, 0.4557], ["S", "2i", 0.2601, 0.6911, 0.2205]], "relaxed_in": "r²SCAN+rVV10", "starting_structure": "a measured one from the Crystallography Open Database"}, "ground_state": {"method": "r²SCAN+rVV10", "program": "our DFT code", "energy_above_hull_meV_per_atom": 201, "magnetic_order": "none"}, "notes_on_the_results": {"notes": ["The basins leave out 3% of the cell, where the density is under 0.001 electrons per bohr³.", "The remaining notes are on the crystal's structure and ground state.", "Its volume ends 7% smaller than in the measured structure from which it began. The calculation leaves out thermal and zero-point expansion."]}, "run_times": {"this_property": ["Our DFT code, r²SCAN+rVV10 single point with Bader charges (60 atoms, 80 k-points): 47 s on 16 vCPUs (Intel Xeon)."]}}